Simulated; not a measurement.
{"formula": "AgBiW2O8", "space_group": "C2/m", "property": "phonon spectrum", "method": {"name": "harmonic phonons by finite displacements in r²SCAN", "program": "Our DFT code for the forces and phonopy 4.13 for the interpolation, with our own scripts for the force constants and sums", "known_error": "In our tests of r²SCAN, 11 of 136 crystals with a measured structure had an imaginary mode, and in 7 crystals whose lowest mode was at 20i to 73i cm⁻¹, VASP's lay within 9 cm⁻¹ of it."}, "notes": ["The force constants are from frozen waves at 6 distinct wavevectors, on a superlattice that is at least 14 Å across.", "The LO–TO splitting is from Born charges and ε∞ found by perturbation theory in our DFT code with r²SCAN.", "The optical frequencies at Γ are without the shift of the longitudinal modes.", "The zone's boundary is listed only where a wave doubles the cell.", "The dispersion's lines are in the reciprocal axes of the conventional cell, and run from Γ up to the wave that doubles the primitive cell. A point with * is interpolated, which is least sure for the lowest branches, and can make a real mode imaginary. At ζ = 0 the longitudinal modes have their shift for that direction. A mode with * that lies below the lowest calculated one may be the interpolation's own error.", "A negative frequency is an imaginary one.", "Wavevectors q are in the reciprocal axes of the conventional cell. After ≡ comes the shortest equivalent one.", "The vibrations are calculated without spin–orbit coupling, which can shift them with such heavy atoms.", "The remaining notes are on the crystal's structure and ground state.", "r²SCAN puts Cu's and Ag's filled d levels too high, so such a compound's gap is typically 0.8 to 1.5 eV too narrow, and can close.", "With spin–orbit coupling a gap in r²SCAN is usually too narrow, so it needn't be nearer the real one than the gap without."], "caution": "Some of these results are doubtful; see the notes after them.", "values": {"has_imaginary_modes": true, "most_imaginary_frequency_cm-1": -18, "most_imaginary_at": "q = (1, 0, 0) ≡ (0, 1, 0)", "highest_frequency_cm-1": 940, "optical_frequencies_at_gamma_cm-1": [-4, 20, 35, 57, 57, 63, 67, 77, 78, 85, 92, 98, 98, 105, 113, 119, 124, 130, 144, 154, 156, 174, 174, 178, 187, 191, 205, 236, 236, 240, 242, 252, 268, 291, 303, 307, 315, 332, 334, 336, 350, 350, 352, 374, 390, 392, 393, 398, 428, 433, 501, 503, 514, 570, 574, 578, 621, 699, 705, 724, 740, 762, 762, 763, 774, 873, 873, 900, 914], "highest_longitudinal_frequency_at_gamma_cm-1": 936, "frequencies_at_zone_boundary_cm-1": {"q = (1, 0, 0) ≡ (0, 1, 0)": [-18, 23, 38, 45, 51, 59, 64, 64, 65, 78, 88, 89, 90, 93, 102, 106, 112, 127, 128, 128, 138, 142, 146, 170, 173, 176, 182, 191, 211, 222, 229, 233, 235, 252, 266, 269, 280, 304, 312, 317, 319, 338, 340, 353, 360, 363, 374, 382, 385, 389, 430, 438, 450, 499, 509, 518, 557, 560, 586, 613, 688, 693, 734, 747, 747, 783, 808, 819, 881, 883, 901, 940], "q = (1, 0, 1/2)": [-2, 12, 50, 51, 52, 62, 62, 68, 81, 82, 88, 90, 94, 102, 103, 105, 122, 124, 126, 130, 133, 134, 159, 176, 176, 179, 188, 210, 211, 214, 217, 247, 250, 256, 256, 291, 291, 308, 309, 311, 317, 323, 341, 345, 346, 361, 372, 375, 396, 401, 401, 408, 465, 501, 503, 515, 564, 582, 587, 630, 647, 659, 742, 761, 767, 770, 856, 868, 871, 877, 901, 912], "q = (0, 0, 1/2)": [4, 16, 45, 49, 51, 59, 63, 65, 67, 77, 90, 91, 94, 94, 104, 107, 113, 114, 128, 129, 134, 135, 154, 168, 170, 180, 188, 197, 204, 209, 214, 233, 236, 238, 239, 273, 287, 305, 314, 320, 322, 323, 348, 360, 360, 367, 380, 388, 390, 396, 397, 401, 459, 499, 500, 520, 581, 588, 612, 659, 670, 694, 725, 748, 756, 766, 852, 853, 871, 871, 879, 897], "q = (1/2, 1/2, 0)": [10, 14, 34, 38, 45, 59, 62, 67, 73, 83, 84, 87, 92, 93, 94, 106, 108, 117, 119, 137, 139, 144, 151, 170, 179, 182, 182, 188, 190, 210, 225, 234, 237, 253, 254, 264, 292, 298, 313, 314, 327, 339, 341, 342, 360, 362, 373, 381, 382, 401, 403, 422, 456, 501, 502, 519, 572, 576, 614, 627, 679, 699, 734, 750, 751, 758, 805, 826, 877, 878, 912, 920], "q = (1/2, 1/2, 1/2)": [12, 16, 42, 47, 52, 61, 62, 65, 71, 83, 84, 89, 90, 95, 97, 104, 109, 123, 130, 130, 131, 138, 153, 162, 169, 183, 199, 201, 209, 212, 218, 234, 235, 250, 259, 274, 302, 305, 317, 319, 320, 327, 335, 345, 358, 366, 375, 381, 394, 396, 421, 424, 455, 501, 506, 513, 570, 576, 583, 616, 670, 682, 730, 751, 763, 772, 849, 870, 871, 878, 884, 912]}, "dispersion_cm-1": {"(ζ, 0, 0)": {"ζ = 0": [-4, 0, 0, 0, 20, 35, 57, 57, 63, 69, 77, 78, 88, 92, 98, 105, 108, 113, 124, 130, 144, 153, 156, 162, 174, 174, 178, 187, 191, 205, 236, 236, 242, 242, 254, 268, 292, 303, 307, 315, 332, 334, 348, 350, 352, 358, 374, 390, 392, 394, 398, 428, 470, 501, 503, 514, 570, 578, 586, 665, 699, 705, 724, 744, 762, 762, 774, 841, 873, 873, 900, 914], "ζ = 1/2*": [-16, 18, 31, 36, 42, 60, 63, 65, 68, 80, 81, 86, 92, 94, 96, 100, 114, 116, 124, 131, 135, 140, 151, 178, 179, 181, 182, 189, 198, 215, 229, 230, 240, 249, 253, 265, 288, 294, 305, 313, 332, 340, 344, 354, 356, 357, 371, 382, 390, 390, 403, 418, 464, 498, 504, 519, 573, 580, 599, 640, 681, 694, 735, 752, 754, 765, 791, 832, 877, 880, 900, 925], "ζ = 1": [-18, 23, 38, 45, 51, 59, 64, 64, 65, 78, 88, 89, 90, 93, 102, 106, 112, 127, 128, 128, 138, 142, 146, 170, 173, 176, 182, 191, 211, 222, 229, 233, 235, 252, 266, 269, 280, 304, 312, 317, 319, 338, 340, 353, 360, 363, 374, 382, 385, 389, 430, 438, 450, 499, 509, 518, 557, 560, 586, 613, 688, 693, 734, 747, 747, 783, 808, 819, 881, 883, 901, 940]}, "(0, ζ, 0)": {"ζ = 0": [-4, 0, 0, 0, 28, 35, 57, 57, 63, 67, 78, 85, 92, 98, 98, 105, 110, 113, 119, 124, 130, 154, 156, 156, 174, 178, 187, 189, 191, 209, 236, 236, 240, 251, 252, 268, 291, 303, 307, 332, 334, 335, 336, 350, 352, 355, 374, 390, 392, 393, 428, 433, 462, 501, 514, 519, 570, 574, 578, 621, 699, 705, 724, 740, 762, 762, 763, 831, 873, 873, 914, 936], "ζ = 1/2*": [-10, 26, 29, 32, 42, 48, 63, 64, 67, 75, 77, 91, 91, 93, 102, 105, 108, 120, 123, 132, 134, 143, 152, 161, 177, 179, 186, 192, 203, 211, 228, 237, 238, 247, 261, 268, 281, 308, 312, 321, 326, 341, 342, 345, 353, 360, 373, 383, 389, 398, 427, 434, 458, 500, 512, 516, 563, 576, 580, 613, 691, 699, 730, 740, 755, 775, 779, 834, 876, 877, 908, 938], "ζ = 1": [-18, 23, 38, 45, 51, 59, 64, 64, 65, 78, 88, 89, 90, 93, 102, 106, 112, 127, 128, 128, 138, 142, 146, 170, 173, 176, 182, 191, 211, 222, 229, 233, 235, 252, 266, 269, 280, 304, 312, 317, 319, 338, 340, 353, 360, 363, 374, 382, 385, 389, 430, 438, 450, 499, 509, 518, 557, 560, 586, 613, 688, 693, 734, 747, 747, 783, 808, 819, 881, 883, 901, 940]}, "(0, 0, ζ)": {"ζ = 0": [-4, 0, 0, 0, 20, 35, 57, 57, 63, 70, 77, 78, 91, 92, 98, 101, 108, 113, 124, 130, 130, 144, 154, 156, 174, 174, 178, 191, 193, 205, 236, 236, 240, 242, 261, 268, 298, 303, 307, 315, 332, 334, 350, 350, 352, 374, 379, 390, 392, 398, 406, 428, 448, 501, 503, 514, 570, 578, 598, 665, 699, 705, 724, 758, 762, 762, 774, 828, 873, 878, 900, 914], "ζ = 5/24*": [-19, 14, 22, 23, 47, 50, 58, 61, 63, 68, 77, 84, 89, 91, 102, 104, 106, 112, 125, 129, 137, 137, 157, 164, 172, 180, 180, 194, 195, 203, 228, 235, 238, 242, 259, 268, 301, 301, 309, 310, 330, 330, 349, 355, 358, 370, 379, 388, 389, 401, 401, 418, 452, 497, 506, 517, 572, 588, 597, 665, 690, 697, 725, 752, 758, 764, 804, 836, 873, 876, 894, 911], "ζ = 1/4*": [-18, 15, 26, 27, 53, 54, 59, 62, 62, 67, 77, 85, 88, 95, 103, 105, 106, 111, 125, 128, 135, 138, 156, 167, 172, 180, 180, 194, 198, 202, 225, 235, 237, 242, 256, 269, 298, 301, 309, 311, 328, 329, 349, 356, 360, 369, 379, 388, 388, 399, 401, 415, 454, 496, 506, 518, 573, 592, 596, 666, 684, 697, 725, 751, 757, 764, 813, 839, 874, 875, 891, 910], "ζ = 1/2": [4, 16, 45, 49, 51, 59, 63, 65, 67, 77, 90, 91, 94, 94, 104, 107, 113, 114, 128, 129, 134, 135, 154, 168, 170, 180, 188, 197, 204, 209, 214, 233, 236, 238, 239, 273, 287, 305, 314, 320, 322, 323, 348, 360, 360, 367, 380, 388, 390, 396, 397, 401, 459, 499, 500, 520, 581, 588, 612, 659, 670, 694, 725, 748, 756, 766, 852, 853, 871, 871, 879, 897]}}, "density_of_states": {"bin_width_cm-1": 50, "percent_of_modes": [5, 14, 11, 8, 8, 5, 9, 9, 3, 2, 3, 4, 2, 3, 2, 4, 2, 4, 2], "percent_imaginary": 0.7}, "mean_frequency_cm-1": null, "zero_point_energy_meV_per_atom": null, "vibrational_entropy_J_per_K_mol_atoms": null, "isochoric_heat_capacity_J_per_K_mol_atoms": null}, "structure": {"cell": {"a": 10.181, "b": 11.058, "c": 7.271, "beta": 128.21}, "sites": [["Ag", "4i", 0.1973, 0, 0.5128], ["Bi", "4g", 0, 0.2147, 0], ["W", "4h", 0, 0.3412, 0.5], ["W", "4i", 0.2838, 0, 0.0199], ["O", "4i", 0.0596, 0, 0.8402], ["O", "4i", 0.4798, 0, 0.66], ["O", "8j", 0.0547, 0.2437, 0.3631], ["O", "8j", 0.1732, 0.3752, 0.0956], ["O", "8j", 0.2231, 0.3789, 0.7644]], "relaxed_in": "r²SCAN", "starting_structure": "a calculated one from the Materials Project"}, "ground_state": {"method": "r²SCAN", "program": "our DFT code", "energy_above_hull_meV_per_atom": 0, "magnetic_order": "none"}, "notes_on_the_results": {"notes": ["There are imaginary modes at 3 of the 6 wavevectors that were calculated. The lowest calculated mode is 18i cm⁻¹ at the zone-boundary point q = (1, 0, 0) ≡ (0, 1, 0). It has 76% of its kinetic energy on Ag and 12% on Bi. Ag moves furthest. So the crystal would probably distort at 0 K, unless zero-point motion prevents it. Heat can make such a structure stable, which harmonic phonons can't show.", "The sums over the modes don't count as values, since they need every mode to be real. With every imaginary mode, which is 0.7% of all, taken as a real one of the same size, the sums over the zone give a mean frequency of 339 cm⁻¹, a zero-point energy of 63.0 meV per atom, and at 298 K an entropy of 25.6 and a heat capacity of 19.3 J/(K·mol of atoms). The lowest gap in the spectrum runs from 473 to 496 cm⁻¹."]}, "run_times": {"this_property": ["Our DFT code, r²SCAN single point (24 atoms, 4×4×4 k-mesh): 30 s on 4 vCPUs (AMD EPYC).", "Our DFT code, r²SCAN single point, 176 runs: from 15 s (24 atoms, 4×4×4 k-mesh) to 90 s (48 atoms, 32 k-points) on 16 vCPUs (AMD EPYC), summing to 2.4 h.", "Our DFT code, r²SCAN DFPT permittivity and Born charges with their ground state (24 atoms, 48 k-points, further k-points of its own for the field's response): 21 s on 16 vCPUs (AMD EPYC).", "phonopy, phonon spectrum and thermal properties from given force constants (24 atoms): 24 s on 4 vCPUs (Intel Xeon).", "phonopy, phonon density of states from given force constants (24 atoms): 6 s on 4 vCPUs (Intel Xeon).", "phonopy, phonon dispersion from given force constants (24 atoms): 2 s on 4 vCPUs (Intel Xeon).", "Together these used 39 vCPU-hours."]}}